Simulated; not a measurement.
{"material": "amorphous Si₆₃B₂₂Zn₁₅ oxide", "family": "silicate glasses and oxynitrides", "design": {"base": "Si", "second": "Zn", "second_percent": 15, "third": "B", "third_percent": 22, "fourth": null, "fourth_percent": 0, "nitrogen": 0}, "nominal_atomic_percent": {"B": 8.03, "O": 63.5, "Si": 22.99, "Zn": 5.47}, "method": "One cell of this glass, which learned potentials quenched from the melt and DFT then relaxed. One cell's values scatter about the glass's. Springs kept the hot anions from pairing. So fast a quench leaves more disorder than a real glass has, and the composition may really crystallise or unmix. VASP then calculated the cells in r²SCAN+rVV10 at one k-point, without spin. A cell counts as relaxed if no force is over 0.15 eV/Å. A learned potential proposes how the ions follow a strain or a field, and directions in which it slides are pinned. That can leave one cell's modulus a fifth too high. The moduli are Voigt's averages, an upper bound. Neighbours are counted within 1.32 times the cation's usual distance to its three nearest anions, and their means are over the cations. The mean bond length averages each kind of bond's median. The formation energy is from the elements' crystals and molecules, whose runs had their own cutoff and k-meshes, with no correction. The electrons' responses are plain r²SCAN's. The spectrum is of independent electrons on a finer mesh, with the empty bands raised by HSE06's shift. Tauc's line is fitted where α is 30,000 to 200,000 per cm, and no gap is given where it ends well below the cells' lowest transitions. The index is at 633 nm, from ε∞ in a finite field, with that spectrum's dispersion.", "check_against_measurements": {"summary": "Against measurements on dense films and bulk glasses of oxides and oxynitrides, this method's mean error, and its root-mean-square error in a change, were: density 1% low and 5% (45 cases); Young's modulus 18% low and 21% (29 cases); index 1% high and 3% (34 cases); dielectric constant κ 3% low and 37% (76 cases); Tauc gap 13% low and 23% (31 cases, and 1 with no value). Over amorphous materials of all sorts, they were 1% high and 2% for 50 bond lengths, and 1% high and 13% for 53 coordination numbers. No formation energy or thermal conductivity was compared.", "properties": {"density": {"bar": "met", "least_change_taken_as_resolved": "12%"}, "Young's modulus": {"bar": "missed, with an error in a change of 21% (23% among films), against a bar of 11% and 64% for predicting no change", "least_change_taken_as_resolved": "26%"}, "refractive index": {"bar": "missed, with an error in a change of 4.1% among films, against a bar of 3.5% and 19% for predicting no change", "least_change_taken_as_resolved": "7%"}, "dielectric constant κ": {"bar": "missed, with an error in a change of 37% (45% among films), against a bar of 15% and 90% for predicting no change", "least_change_taken_as_resolved": "57%"}, "Tauc gap": {"bar": "missed, with an error in a change of 23%, against a bar of 9% and 39% for predicting no change", "least_change_taken_as_resolved": "26%"}, "mean bond length": {"bar": "missed, with an error in a change of 2.7% among films, against a bar of 2% and 22% for predicting no change", "least_change_taken_as_resolved": "4%"}, "mean coordination number": {"bar": "missed, with an error in a change of 13% (15% among films), against a bar of 10% and 69% for predicting no change", "least_change_taken_as_resolved": "17%"}}}, "atoms_in_the_cell": {"B": 8, "O": 64, "Si": 23, "Zn": 6}, "density_g_per_cm3": 2.539, "youngs_modulus_gpa": 59.664, "mean_coordination": 3.73, "mean_bond_length_angstrom": 1.624, "formation_energy_ev_per_atom": -2.704, "static_dielectric_constant": 4.75, "refractive_index": 1.518, "tauc_gap_ev": 5.749, "bulk_modulus_gpa": 36.506, "shear_modulus_gpa": 24.301, "electronic_dielectric_constant": 2.276, "hse06_gap_between_levels_at_gamma_ev": 5.569, "failures": [], "structure_from_the_learned_potential": {"cubic_cell_side_angstrom": 11.22, "positions_angstrom": {"B": [[6.652, 0.695, 4.541], [10.435, 7.242, 9.802], [3.813, 6.082, 0.55], [5.087, 11.074, 8.283], [3.788, 10.096, 6.353], [0.789, 11.01, 9.146], [5.676, 2.935, 3.738], [0.806, 8.973, 10.559]], "O": [[6.293, 10.687, 7.697], [1.176, 2.382, 4.386], [0.206, 9.982, 9.849], [6.456, 3.779, 1.159], [1.499, 3.497, 10.397], [6.395, 3.928, 4.313], [7.048, 1.172, 5.788], [8.472, 11.083, 1.859], [3.898, 10.505, 7.687], [2.035, 0.229, 9.469], [3.907, 6.866, 1.64], [0.413, 4.648, 1.197], [4.796, 1.367, 8.228], [0.237, 6.888, 6.412], [3.631, 8.757, 6.137], [8.208, 4.158, 10.479], [9.943, 6.412, 2.258], [2.255, 2.702, 1.59], [10.439, 3.644, 9.082], [9.853, 0.758, 0.222], [4.444, 3.223, 3.142], [6.19, 8.268, 10.078], [5.71, 9.685, 1.042], [10.789, 9.468, 6.529], [10.759, 4.296, 3.703], [4.626, 1.857, 0.9], [5.047, 10.626, 9.792], [1.663, 8.472, 7.869], [10.994, 9.96, 1.716], [1.372, 10.978, 4.19], [4.515, 6.27, 10.619], [1.005, 4.468, 5.884], [3.223, 9.352, 3.226], [3.704, 10.99, 5.348], [10.666, 1.083, 2.893], [5.612, 3.037, 10.003], [1.579, 2.78, 7.907], [9.834, 6.06, 10.059], [9.087, 4.025, 1.72], [10.388, 7.82, 8.581], [1.059, 5.293, 8.4], [3.414, 0.76, 2.924], [6.758, 10.63, 4.226], [0.146, 0.303, 8.053], [5.149, 6.337, 4.14], [10.616, 0.73, 5.538], [2.783, 6.338, 6.738], [7.183, 1.53, 0.199], [7.66, 10.384, 10.605], [8.343, 8.355, 2.227], [4.064, 7.835, 8.606], [6.151, 6.179, 8.58], [6.854, 5.791, 6.093], [2.072, 4.826, 3.503], [7.749, 6.136, 3.738], [2.087, 8.827, 10.879], [5.946, 3.794, 7.546], [11.093, 7.889, 10.866], [8.872, 11.066, 7.282], [7.608, 6.086, 1.076], [8.377, 4.923, 8.023], [3.049, 4.957, 0.642], [6.107, 1.642, 3.672], [7.358, 1.732, 8.328]], "Si": [[1.794, 3.966, 0.685], [7.428, 0.521, 7.211], [2.954, 10.759, 3.876], [8.259, 0.376, 0.285], [0.126, 8.204, 7.336], [6.842, 5.16, 7.548], [9.25, 4.692, 9.359], [3.658, 2.141, 2.183], [6.448, 5.546, 4.547], [10.159, 0.08, 1.742], [5.959, 2.519, 8.522], [7.851, 4.508, 0.789], [1.274, 5.698, 6.838], [5.239, 7.114, 9.476], [10.414, 11.023, 6.842], [8.282, 6.772, 2.387], [0.355, 1.0, 4.255], [0.853, 3.742, 8.93], [6.158, 9.75, 10.696], [5.929, 2.529, 0.274], [10.419, 4.798, 2.23], [1.021, 4.005, 4.344], [3.074, 7.814, 7.324]], "Zn": [[3.197, 9.946, 9.871], [3.624, 5.747, 3.343], [7.105, 9.823, 2.613], [4.239, 8.709, 1.865], [10.333, 8.266, 1.539], [2.838, 1.544, 8.307]]}}, "structure_relaxed_by_dft": {"cubic_cell_side_angstrom": 11.201, "positions_angstrom": {"B": [[6.636, 0.708, 4.535], [10.427, 7.206, 9.795], [3.797, 6.053, 0.537], [5.076, 11.063, 8.288], [3.788, 10.074, 6.357], [0.788, 10.993, 9.168], [5.658, 2.944, 3.725], [0.825, 8.936, 10.569]], "O": [[6.281, 10.68, 7.696], [1.199, 2.374, 4.367], [0.217, 9.949, 9.863], [6.423, 3.784, 1.168], [1.486, 3.45, 10.359], [6.376, 3.941, 4.292], [7.018, 1.196, 5.788], [8.484, 11.069, 1.844], [3.883, 10.489, 7.695], [2.031, 0.244, 9.502], [3.846, 6.854, 1.622], [0.408, 4.636, 1.167], [4.775, 1.376, 8.223], [0.239, 6.881, 6.391], [3.635, 8.731, 6.144], [8.15, 4.158, 10.442], [9.929, 6.396, 2.235], [2.23, 2.679, 1.584], [10.395, 3.602, 9.069], [9.855, 0.789, 0.205], [4.414, 3.215, 3.139], [6.184, 8.266, 10.062], [5.711, 9.675, 1.05], [10.761, 9.457, 6.53], [10.738, 4.266, 3.674], [4.609, 1.845, 0.902], [5.039, 10.623, 9.793], [1.66, 8.457, 7.863], [11.005, 9.945, 1.65], [1.383, 10.941, 4.213], [4.544, 6.239, 10.613], [0.991, 4.459, 5.863], [3.244, 9.318, 3.233], [3.719, 10.968, 5.348], [10.678, 1.07, 2.883], [5.581, 3.049, 9.993], [1.554, 2.754, 7.863], [9.815, 6.025, 10.04], [9.056, 4.02, 1.695], [10.377, 7.797, 8.578], [1.025, 5.265, 8.382], [3.401, 0.742, 2.918], [6.748, 10.617, 4.228], [0.142, 0.296, 8.07], [5.157, 6.361, 4.068], [10.613, 0.739, 5.539], [2.776, 6.309, 6.749], [7.169, 1.54, 0.201], [7.663, 10.381, 10.578], [8.342, 8.352, 2.221], [4.06, 7.809, 8.609], [6.174, 6.173, 8.578], [6.809, 5.802, 6.074], [2.063, 4.83, 3.486], [7.758, 6.116, 3.726], [2.112, 8.793, 10.885], [5.919, 3.801, 7.53], [11.094, 7.844, 10.861], [8.856, 11.074, 7.273], [7.586, 6.094, 1.062], [8.369, 4.902, 7.978], [3.04, 4.921, 0.607], [6.1, 1.651, 3.655], [7.336, 1.744, 8.336]], "Si": [[1.782, 3.936, 0.661], [7.41, 0.54, 7.207], [2.963, 10.726, 3.882], [8.261, 0.398, 0.273], [0.121, 8.19, 7.33], [6.831, 5.158, 7.523], [9.218, 4.669, 9.333], [3.635, 2.125, 2.181], [6.437, 5.557, 4.52], [10.172, 0.087, 1.714], [5.933, 2.532, 8.513], [7.813, 4.513, 0.775], [1.261, 5.679, 6.826], [5.247, 7.096, 9.47], [10.4, 11.015, 6.845], [8.272, 6.767, 2.376], [0.374, 0.993, 4.254], [0.826, 3.705, 8.9], [6.161, 9.746, 10.682], [5.905, 2.531, 0.279], [10.396, 4.781, 2.204], [1.02, 3.992, 4.324], [3.069, 7.79, 7.33]], "Zn": [[3.195, 9.932, 9.868], [3.606, 5.76, 3.327], [7.101, 9.821, 2.608], [4.222, 8.689, 1.833], [10.319, 8.248, 1.535], [2.825, 1.539, 8.313]]}}, "run_times": ["melt and quench on the learned potential PET-MAD-S 1.6 (with VASP's single points, to correct its pressure), 6 runs (99 to 101 atoms): 5,395 to 6,473 s each on 4 vCPUs (AMD EPYC).", "r²SCAN+rVV10 relaxation in VASP, 6 runs (99 to 101 atoms): 440 to 1,488 s each on 16 vCPUs (AMD EPYC, Intel Xeon).", "r²SCAN response to a field in VASP, 4 runs (99 to 101 atoms): 891 to 1,179 s each on 16 vCPUs (AMD EPYC, Intel Xeon).", "r²SCAN response to a field in VASP (again, by damped steps, as the Born charges had missed their sum rule), 4 runs (99 to 101 atoms): 978 to 3,124 s each on 16 vCPUs (AMD EPYC, Intel Xeon).", "r²SCAN+rVV10 force constants in VASP, 4 runs (99 to 101 atoms): 870 to 1,830 s each on 16 vCPUs (AMD EPYC, Intel Xeon).", "r²SCAN+rVV10 elastic constants in VASP, 5 runs (99 to 101 atoms): 1,382 to 2,738 s each on 16 vCPUs (AMD EPYC, Intel Xeon).", "HSE06 levels in VASP, 4 runs (99 to 101 atoms): 119 to 136 s each on 16 vCPUs (AMD EPYC, Intel Xeon).", "r²SCAN optical spectrum in VASP, 4 runs (99 to 101 atoms): 390 to 1,327 s each on 16 vCPUs (AMD EPYC, Intel Xeon).", "r²SCAN+rVV10 elastic constants in VASP, with no result: 1,475 s on 16 vCPUs (AMD EPYC)."]}